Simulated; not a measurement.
{"formula": "Y4Al2O9", "space_group": "P2_1/c", "property": "spin–orbit splittings at the band edges", "method": {"name": "r²SCAN with spin–orbit coupling", "program": "dft", "known_error": "In our tests on 11 semiconductors with no atom heavier than tellurium, r²SCAN's split-off energies were typically 5% under the measured ones (in Carrier and Wei, arXiv:cond-mat/0403409), while its gaps are usually too narrow, and its spin splittings have had only one test against measurement (Sakano et al., arXiv:1205.3005)."}, "notes": ["The bands, and so the gap, were made self-consistent with spin–orbit coupling, with no atom moved.", "The crystal has an inversion, which with time reversal keeps every level twofold, so no band's spins are split.", "Coordinates of k are in the reciprocal axes of the conventional cell.", "The remaining notes are on the crystal's structure and ground state.", "The gap in r²SCAN is typically 20 to 30% too narrow, by our tests."], "structure": {"cell": {"a": 7.373, "b": 10.47, "c": 11.136, "beta": 108.53}, "sites": [["Y", "4e", 0.0232, 0.0956, 0.3064], ["Y", "4e", 0.1624, 0.621, 0.5845], ["Y", "4e", 0.3394, 0.1272, 0.9382], ["Y", "4e", 0.476, 0.6098, 0.2146], ["Al", "4e", 0.217, 0.1798, 0.6277], ["Al", "4e", 0.3459, 0.6777, 0.886], ["O", "4e", 0.0738, 0.2349, 0.4807], ["O", "4e", 0.0777, 0.506, 0.3932], ["O", "4e", 0.2115, 0.0171, 0.653], ["O", "4e", 0.2107, 0.7366, 0.2526], ["O", "4e", 0.2309, 0.2387, 0.2687], ["O", "4e", 0.304, 0.5185, 0.8389], ["O", "4e", 0.3628, 0.731, 0.0378], ["O", "4e", 0.4334, 0.2391, 0.6163], ["O", "4e", 0.436, 0.5074, 0.608]], "relaxed_in": "r²SCAN", "starting_structure": "a measured one from the Crystallography Open Database"}, "values": {"r²SCAN_gap_without_the_coupling_eV": 5.04, "r²SCAN_gap_with_the_coupling_eV": 5.04, "valence_top_at": "zone-boundary point k = (0.5, 0.5, 0)", "conduction_bottom_at": "Γ", "valence_spin_splitting_meV": 0, "valence_spin_splitting_coefficient_α_eV_Å": 0, "conduction_spin_splitting_meV": 0, "conduction_spin_splitting_coefficient_α_eV_Å": 0}, "ground_state": {"method": "r²SCAN", "program": "dft", "energy_above_hull_meV_per_atom": 20, "magnetic_order": "none"}, "notes_on_the_results": {"notes": ["Without the coupling, neither edge is a threefold level that lies clear of the other bands, so no split-off energy is given."]}, "run_times": {"this_property": ["r²SCAN+SOC single point with band energies (60 atoms, 12 k-points, with a search for the band edges over many further k-points): 52 s on 16 vCPUs (AMD EPYC)."]}}